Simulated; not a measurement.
{"formula": "Ba2YWO6", "space_group": "R-3m", "property": "altermagnetism and spin splitting", "method": {"name": "r²SCAN+U (U = 3 eV on W)", "program": "dft", "known_error": "Its classing of a given order agreed with a second analysis for all 137 antiferromagnets in our tests, so it is as sure as the calculated order and structure."}, "notes": ["The values leave out spin–orbit coupling.", "The remaining notes are on the crystal's structure and ground state.", "The gap in r²SCAN+U may be too narrow, but a U on Mo or W can also open a gap in a crystal that is really a metal.", "The magnetic orders were compared without spin–orbit coupling, which is strong on W, and can change which is lowest.", "r²SCAN+U can choose the wrong magnetic order, or give one to a crystal that really has none.", "A U can give moments to a compound with one d electron that really has none, as it does the metal SrVO₃, and VO₂, whose ions really pair.", "With a U, an order of the d orbitals can distort a crystal far more than it really does."], "caution": "The crystal's structure or ground state is in some doubt; see the notes after the results.", "structure": {"cell": {"a": 5.994, "c": 14.393}, "sites": [["Ba", "6c", 0, 0, 0.2511], ["Y", "3a", 0, 0, 0], ["W", "3b", 0, 0, 0.5], ["O", "18h", 0.1581, 0.8419, 0.5769]], "relaxed_in": "r²SCAN+U (U = 3 eV on W)", "starting_structure": "a guess, made by putting other elements into another crystal's structure, and relaxing or resizing it with learned potentials"}, "values": {"is_altermagnet": false, "largest_spin_moment_within_a_sphere_μB": 0.44}, "ground_state": {"method": "r²SCAN+U", "program": "dft", "energy_above_hull_meV_per_atom": 1, "magnetic_order": "antiferromagnetic"}, "notes_on_the_results": {"notes": ["In the calculated order, spins are opposed in 1/3 of the W–W pairs at 5.92 Å and in 2/3 at 5.99 Å. The real crystal's pattern can be another.", "It isn't an altermagnet, since a translation takes one spin's atoms to the other's, which makes the two spins' bands the same at every k-point. None of the orders that were searched is one.", "The remaining notes are on the crystal's structure and ground state.", "The crystal's relaxation began in space group Fm-3m with 10 atoms in the primitive cell, and didn't keep that symmetry.", "The lowest calculated mixture of competing phases rests on the fitted energy of W, with which that metal's compounds are usually off by 0.1 eV for each of its atoms, and seldom by over 0.3. Alloys and other metal-rich compounds of W are left out in r²SCAN+U, and one of them might lower the mixture."]}}